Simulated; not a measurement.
{"material": "amorphous SiO₂/largely crystalline HfO₂ with an oxide layer of 75% Ca and 25% Nb", "family": "dipole layers between amorphous silica and largely crystalline hafnia", "design": {"dopant": "Nb", "codopant": "Ca", "share": 75}, "added_cations_1e14_per_cm2": {"Ca": 5.44, "Nb": 1.81}, "method": "Learned potentials made this structure. NEP89 quenched the two films, and PET-MAD relaxed them, and then, with every mass set to 25 u, melted the middle of the stack at 5000 K, held it at 3200 K for 4.5 ps, cooled it to 1400 K in 9 ps and then to 100 K, and relaxed it. r²SCAN at 500 eV (PAW, Γ point, dipole correction) then relaxed it for up to 12 steps, towards 0.12 eV/Å. Atoms tagged 0 stayed where the potentials put them, and those tagged 2 moved as one body. The undoped stacks' and crystalline oxides' values were calculated beforehand in the DFT code, with the same PAW files. A threshold shift is the vacuum step of a blank, which is the same stack with a layer of HfO₂, less this stack's.", "check_against_measurements": "This method missed its check: for six elements, differences between mean shifts were 0.32 V off, where 0.25 was allowed and predicting no change gives 0.44. That supports a large change's direction, and not its size. The other quantities are unchecked. No measured shift was compared for Ca. No measured shift was compared for Nb.", "limits": "There is no silicon channel, gate metal or fixed charge, and the layer was put at the interface by hand. The potentials have no explicit long-range electrostatics. PET-MAD's energies favour large dipoles more than r²SCAN's do, so it probably exaggerates differences between layers. The slab's free faces can set its gap. The melt's height is fixed by an assumed volume for each oxide, which the added thickness mostly repeats.", "note": "This is one small glass. Its step scatters from glass to glass by 0.6 to 1.2 V, depending on the layer, so only the mean of many is a prediction. A state's shares are as the DFT code divides it among the atoms, and another division would give other shares.", "zero_of_the_shifts": "The blank only adds HfO₂ to HfO₂, which should shift nothing, yet its vacuum step lies 0.26 ± 0.05 V from that of the stack with no layer, for an unknown cause. So the zero of these shifts is unsure by about that much, and those from the blank were mostly more negative than the measured ones.", "threshold_shift_of_all_cells_V": {"mean": -0.777, "standard_error": 0.077, "cells": 128, "mean_from_the_stack_with_no_layer": -0.513}, "r2SCAN": {"vacuum_step_hafnia_less_silica_eV": -0.892, "slab_gap_eV": 3.583, "highest_filled_state_shares": {"O": 0.95, "Si": 0.0, "Hf": 0.04, "Ca": 0.0, "Nb": 0.0}, "lowest_empty_state_shares": {"O": 0.34, "Si": 0.0, "Hf": 0.1, "Ca": 0.0, "Nb": 0.56}, "threshold_shift_V": -1.014, "largest_force_left_eV_per_angstrom": 0.228, "dopants": {"Ca": {"effective_coordination_number": 5.18, "oxygen_bond_angstrom": 2.375, "share_of_its_oxygens_on_Si": 0.65, "share_of_its_oxygens_on_Hf": 0.39}, "Nb": {"effective_coordination_number": 4.73, "oxygen_bond_angstrom": 1.935, "share_of_its_oxygens_on_Si": 0.0, "share_of_its_oxygens_on_Hf": 0.9}}, "Si_O_Si_bridges": 42, "oxygens_on_one_Si": 12, "O_O_bonds": 0}, "structure_from_the_learned_potentials": {"cell_angstrom": [10.5, 10.5, 29.0], "elements": "O O O O O Si O Si O O O O Si O Si O Si O Si O O O O Si O Si Si Si O Si O O O Si O Si Si O Si Si O O Si O O Si O Si O O O O O O O Si Si O O O O Si O O O O O O Si O O Si O Hf O O O O Hf Hf O O Hf O O Hf O O Hf O Hf O O O O O Hf O Hf O O O O O O O Hf O O O Hf Hf Hf O O Hf O Hf Hf O O O Hf Hf Hf O O O O O O Hf Hf Hf O O Hf O O O O O O Hf Ca Ca O Nb O O O O O O O Ca O O Ca Nb Ca O Ca", "tags": "0001011101010110011000000001011011100000001011011100110001011111101111011222212112112211212122221211222212212112211212122211112221121112111112121111111111111111111", "positions_angstrom": [[1.98, 3.914, 8.06], [7.871, 2.614, 8.178], [5.545, 5.747, 6.682], [5.04, 7.578, 10.407], [4.013, 0.08, 6.101], [10.373, 4.615, 14.345], [5.925, 5.026, 10.524], [9.767, 5.045, 11.218], [9.98, 6.447, 5.3], [8.675, 3.872, 10.676], [4.756, 4.007, 8.449], [6.966, 0.666, 12.266], [0.583, 4.335, 8.789], [6.639, 9.71, 10.174], [1.843, 1.597, 12.242], [0.914, 9.46, 9.039], [7.845, 2.907, 6.562], [10.024, 4.584, 12.741], [2.113, 10.444, 9.695], [8.814, 4.104, 6.041], [8.344, 1.584, 5.727], [6.611, 7.559, 8.359], [1.002, 4.284, 5.646], [5.262, 9.753, 6.718], [1.362, 9.98, 6.525], [8.335, 0.04, 6.249], [10.143, 5.045, 6.14], [10.278, 1.719, 14.528], [5.351, 8.254, 6.094], [6.918, 7.36, 13.783], [0.563, 3.186, 14.772], [2.798, 0.661, 8.353], [9.223, 6.575, 11.2], [7.813, 10.464, 11.072], [0.804, 5.873, 14.758], [9.176, 7.733, 5.938], [5.084, 4.227, 6.88], [10.095, 8.07, 7.235], [2.203, 3.553, 6.472], [0.196, 9.522, 7.59], [6.27, 3.27, 6.312], [4.989, 9.603, 8.305], [3.721, 3.888, 12.104], [9.394, 0.018, 7.504], [8.668, 1.158, 10.31], [5.311, 3.636, 9.896], [2.123, 1.965, 6.167], [5.219, 6.244, 11.334], [8.787, 9.245, 11.496], [8.531, 7.521, 13.506], [6.756, 10.362, 6.589], [8.835, 9.25, 5.32], [3.176, 9.716, 10.629], [3.701, 2.979, 17.88], [10.26, 2.956, 8.962], [2.582, 0.539, 6.754], [6.294, 7.138, 6.811], [2.248, 3.228, 12.517], [7.734, 7.048, 6.13], [8.264, 10.147, 19.16], [6.287, 2.456, 10.313], [9.466, 7.911, 12.154], [0.416, 8.169, 12.69], [3.834, 5.546, 11.926], [1.546, 1.185, 10.69], [10.331, 5.324, 7.742], [3.895, 3.223, 10.625], [0.594, 4.994, 10.27], [8.777, 2.594, 9.532], [4.868, 3.294, 13.063], [3.7, 4.014, 6.063], [5.791, 8.588, 9.335], [0.204, 8.589, 18.068], [1.756, 7.426, 22.172], [5.254, 0.743, 23.7], [0.006, 1.057, 21.874], [5.253, 3.55, 23.638], [5.295, 10.33, 15.982], [8.757, 2.176, 22.168], [4.701, 4.589, 17.064], [3.049, 9.062, 17.877], [1.754, 0.744, 23.695], [3.21, 3.667, 19.658], [9.113, 4.705, 19.197], [5.258, 8.803, 23.646], [5.257, 7.427, 22.177], [6.322, 8.836, 14.058], [1.692, 7.418, 20.034], [3.507, 10.092, 23.272], [3.38, 4.762, 15.566], [0.008, 10.094, 23.27], [6.64, 6.685, 15.227], [3.506, 1.058, 21.88], [8.756, 5.991, 23.698], [5.251, 5.99, 23.7], [7.01, 8.835, 21.695], [10.023, 9.381, 19.714], [0.006, 6.31, 21.878], [8.617, 4.616, 17.087], [7.232, 1.929, 17.992], [1.754, 5.99, 23.693], [3.506, 6.31, 21.878], [1.752, 3.55, 23.633], [7.005, 6.311, 21.885], [5.27, 2.595, 16.057], [3.499, 3.58, 21.683], [0.003, 4.839, 23.262], [3.101, 0.823, 12.916], [0.006, 8.83, 21.692], [5.114, 7.769, 19.98], [1.458, 9.947, 16.984], [3.502, 4.84, 23.264], [5.255, 2.176, 22.171], [8.725, 2.249, 20.087], [1.29, 4.654, 19.334], [7.007, 10.093, 23.276], [5.246, 2.807, 20.037], [1.755, 2.175, 22.164], [6.338, 9.239, 19.326], [1.759, 8.801, 23.641], [8.755, 3.552, 23.636], [0.001, 3.581, 21.679], [10.493, 3.09, 19.448], [2.501, 6.628, 15.707], [0.165, 6.412, 18.927], [1.824, 6.533, 17.588], [7.004, 3.584, 21.685], [7.006, 1.061, 21.886], [8.758, 8.802, 23.65], [6.422, 8.432, 17.616], [4.065, 5.31, 18.933], [7.004, 4.841, 23.269], [7.068, 3.332, 19.515], [3.377, 7.359, 18.857], [9.164, 7.569, 19.979], [8.761, 0.744, 23.697], [5.368, 8.216, 15.896], [1.759, 2.25, 20.057], [9.682, 2.885, 17.487], [3.726, 7.85, 14.664], [6.702, 4.544, 17.809], [3.515, 8.834, 21.69], [8.287, 10.316, 16.369], [8.757, 7.43, 22.178], [7.233, 2.999, 12.458], [7.02, 0.429, 14.574], [0.144, 0.765, 15.798], [4.651, 1.142, 17.147], [2.894, 0.909, 16.494], [1.362, 8.601, 15.545], [5.205, 0.269, 18.773], [4.344, 6.73, 16.944], [9.569, 6.298, 17.217], [8.714, 1.917, 14.216], [0.544, 1.216, 13.145], [2.372, 9.052, 13.159], [6.243, 6.583, 12.537], [8.945, 4.711, 15.113], [3.197, 2.635, 14.764], [8.824, 0.953, 17.63], [9.817, 7.688, 15.475], [0.104, 0.599, 18.541], [4.798, 0.789, 11.218]]}, "structure_after_r2SCAN": {"cell_angstrom": [10.5, 10.5, 29.0], "elements": "O O O O O Si O Si O O O O Si O Si O Si O Si O O O O Si O Si Si Si O Si O O O Si O Si Si O Si Si O O Si O O Si O Si O O O O O O O Si Si O O O O Si O O O O O O Si O O Si O Hf O O O O Hf Hf O O Hf O O Hf O O Hf O Hf O O O O O Hf O Hf O O O O O O O Hf O O O Hf Hf Hf O O Hf O Hf Hf O O O Hf Hf Hf O O O O O O Hf Hf Hf O O Hf O O O O O O Hf Ca Ca O Nb O O O O O O O Ca O O Ca Nb Ca O Ca", "tags": "0001011101010110011000000001011011100000001011011100110001011111101111011222212112112211212122221211222212212112211212122211112221121112111112121111111111111111111", "positions_angstrom": [[1.98, 3.914, 8.06], [7.871, 2.614, 8.178], [5.545, 5.747, 6.682], [5.003, 7.616, 10.39], [4.013, 0.08, 6.101], [10.129, 4.759, 14.281], [5.846, 5.058, 10.581], [9.663, 5.126, 11.131], [9.98, 6.447, 5.3], [8.602, 3.937, 10.582], [4.756, 4.007, 8.449], [6.808, 0.713, 12.224], [0.583, 4.335, 8.789], [6.626, 9.727, 10.137], [1.631, 1.75, 12.105], [0.914, 9.46, 9.039], [7.845, 2.907, 6.562], [9.846, 4.704, 12.668], [2.077, 10.478, 9.678], [8.814, 4.104, 6.041], [8.344, 1.584, 5.727], [6.611, 7.559, 8.359], [1.002, 4.284, 5.646], [5.262, 9.753, 6.718], [1.362, 9.98, 6.525], [8.335, 0.04, 6.249], [10.143, 5.045, 6.14], [10.056, 1.87, 14.284], [5.351, 8.254, 6.094], [6.791, 7.363, 13.848], [0.315, 3.318, 14.692], [2.798, 0.661, 8.353], [9.09, 6.649, 11.07], [7.717, 10.529, 11.072], [0.539, 6.026, 14.682], [9.176, 7.733, 5.938], [5.084, 4.227, 6.88], [10.095, 8.07, 7.235], [2.203, 3.553, 6.472], [0.196, 9.522, 7.59], [6.27, 3.27, 6.312], [4.989, 9.603, 8.305], [3.572, 3.976, 12.042], [9.394, 0.018, 7.504], [8.599, 1.214, 10.327], [5.24, 3.679, 9.917], [2.123, 1.965, 6.167], [5.114, 6.296, 11.346], [8.691, 9.328, 11.539], [8.378, 7.5, 13.433], [6.756, 10.362, 6.589], [8.835, 9.25, 5.32], [3.102, 9.777, 10.672], [3.336, 3.139, 17.733], [10.26, 2.956, 8.962], [2.582, 0.539, 6.754], [6.294, 7.138, 6.811], [2.078, 3.364, 12.391], [7.734, 7.048, 6.13], [7.807, 10.42, 19.174], [6.183, 2.483, 10.332], [9.318, 7.932, 12.094], [0.274, 8.163, 12.625], [3.694, 5.628, 11.858], [1.492, 1.268, 10.556], [10.331, 5.324, 7.742], [3.784, 3.299, 10.572], [0.536, 5.037, 10.251], [8.771, 2.622, 9.524], [4.697, 3.336, 12.991], [3.7, 4.014, 6.063], [5.79, 8.597, 9.328], [-0.087, 9.117, 17.771], [1.233, 7.743, 21.996], [4.73, 1.06, 23.524], [-0.518, 1.374, 21.698], [4.729, 3.867, 23.462], [5.088, 10.53, 15.906], [8.233, 2.493, 21.992], [4.31, 4.739, 16.884], [2.868, 9.137, 17.503], [1.23, 1.06, 23.519], [2.734, 3.875, 19.462], [8.745, 5.108, 18.95], [4.734, 9.12, 23.47], [4.734, 7.744, 22.001], [6.286, 8.875, 14.15], [1.205, 7.754, 19.821], [2.983, 10.409, 23.096], [3.057, 4.924, 15.356], [-0.516, 10.411, 23.094], [6.488, 6.701, 15.3], [2.982, 1.375, 21.704], [8.233, 6.308, 23.522], [4.728, 6.307, 23.524], [6.486, 9.152, 21.519], [9.655, 9.696, 19.499], [-0.518, 6.627, 21.702], [8.1, 5.093, 16.876], [6.437, 2.156, 17.984], [1.231, 6.307, 23.517], [2.982, 6.627, 21.702], [1.229, 3.867, 23.457], [6.482, 6.628, 21.709], [4.957, 2.86, 15.925], [2.976, 3.897, 21.507], [-0.52, 5.156, 23.086], [2.78, 0.94, 12.905], [-0.518, 9.147, 21.516], [4.641, 7.976, 19.84], [1.295, 10.102, 16.596], [2.978, 5.157, 23.088], [4.731, 2.493, 21.995], [8.148, 2.64, 19.901], [0.844, 4.901, 19.094], [6.484, 10.41, 23.1], [4.709, 3.054, 19.921], [1.231, 2.492, 21.988], [5.942, 9.412, 19.252], [1.236, 9.118, 23.465], [8.231, 3.869, 23.46], [-0.523, 3.898, 21.503], [9.987, 3.388, 19.268], [2.278, 6.819, 15.53], [-0.255, 6.664, 18.711], [1.417, 6.788, 17.37], [6.48, 3.901, 21.509], [6.482, 1.378, 21.71], [8.234, 9.119, 23.474], [6.174, 8.593, 17.552], [3.578, 5.521, 18.758], [6.48, 5.158, 23.093], [6.483, 3.675, 19.376], [2.951, 7.539, 18.68], [8.757, 7.913, 19.714], [8.237, 1.061, 23.521], [5.12, 8.386, 15.855], [1.255, 2.544, 19.909], [8.942, 3.21, 17.33], [3.604, 7.972, 14.487], [6.24, 4.859, 17.714], [2.991, 9.151, 21.514], [8.071, 10.818, 16.361], [8.234, 7.746, 22.002], [7.143, 3.11, 12.414], [6.841, 0.551, 14.505], [0.108, 0.766, 15.322], [4.44, 1.372, 17.066], [2.693, 1.106, 16.361], [1.265, 8.738, 15.228], [4.766, 0.384, 18.703], [4.036, 6.864, 16.794], [9.172, 6.706, 16.997], [8.484, 2.071, 14.057], [0.187, 1.557, 12.787], [2.254, 9.104, 12.936], [6.059, 6.635, 12.606], [8.674, 4.858, 14.974], [2.873, 2.746, 14.676], [8.192, 1.371, 17.773], [9.706, 7.955, 15.269], [-0.534, 1.176, 18.608], [4.657, 0.932, 11.26]]}, "run_times": ["melt and quench of 2 cells with the learned potential PET-MAD, 64 runs (163 atoms): 3,437 to 7,328 s each on 4 vCPUs (AMD EPYC).", "r²SCAN relaxation, 128 runs (163 atoms): 124 to 927 s each on 16 vCPUs (AMD EPYC, Intel Xeon).", "HSE06 single point, 4 runs (163 atoms): 582 to 1,084 s each on 16 vCPUs (AMD EPYC, Intel Xeon)."]}